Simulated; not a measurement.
{"film": "amorphous In–W oxide (In:W = 14:1)", "defect": "one added H", "series": "Added H atoms in amorphous In–W oxide (In:W = 14:1), from site to site", "method": "Plane-wave PAW DFT in our DFT code, at the one k-point (¼, ¼, ¼) and at the film's own fixed lattice. r²SCAN found the structures, with the middle of a smooth cutoff at 330 eV in the searches and then at 540 eV. HSE06, DD-PBE0 and HISS are single points at those structures, at 510 eV. DD-PBE0 has 1/ε∞ = 0.24 of exact exchange, by the film's calculated ε∞, and HISS is a double range-separated hybrid. An even number of electrons was relaxed without spin, and then tested for a lower magnetic state in r²SCAN, but in the hybrids' single points only at saddles with a narrow gap, and where W has about a fifth or more of r²SCAN's highest filled level. \"HSE06, relaxed\" is no single point, but has each structure converged again in HSE06. At each charge DFT relaxed starting structures about the site, and for a full shell that stayed there a learned potential proposed more. The lowest form at the site was taken, which needn't be the lowest in the cell. Where hops were searched, it then settled, step by step, into any lower minimum that it reaches with its electrons kept, either over less than 0.2 eV or, if that minimum is no hop away, by a way no higher than its lowest hop. Values are for the settled form unless they say otherwise. No search was made for single electrons on one or two W ions, which r²SCAN may not hold. H was searched throughout one sphere, of radius 3.5 Å about an O, so its forms lie at different places. At +1 it's a hydroxyl. At −1 it was searched as H⁻ on metal, and separately as a hydroxyl beside two electrons that metals trap within 4.2 Å of the H, and a level takes the lower of those in each method unless it says otherwise. That second search mostly began by drawing two metals together as the O between them made way, or by making room for a lone pair on any Sn, Sb or Ge. It had no learned potential, hops or settling, so how fast its form arises is unknown, and charge 0 wasn't started from it. A hop moves an O or H by over 1.5 Å to another site, or changes what an H is bonded to. It keeps any trapped electrons at every minimum and saddle on its way, and in r²SCAN has a barrier back of at least 0.15 eV. Its barrier is r²SCAN's highest saddle over the start, with no zero-point energy or correction for images. Where it has several, those within 0.1 eV of that one were tested too, and some lower ones, as where its prefactor is large. Its rate adds the waiting time over any of them that lengthens the wait by a quarter or more in some method. An untested one may still be the slowest. A rate is along that one way, and counts no time in any minimum but the start. A hop's end may fall further. A single hop may be undone, so these aren't the activation energies of diffusion. Climbing-image nudged elastic bands (NEBs) ran towards the likeliest neighbouring minima. A saddle was sought at each hump, and any that converged was relaxed down both sides, until saddles, or NEBs with no hump, joined the two ends, or a few rounds had run. The lowest hops found are given, with each sort of end in turn. Rates are from harmonic transition-state theory with quantum modes and no thermal expansion, times Skodje and Truhlar's tunnelling factor for a parabolic barrier. A prefactor is one saddle's rate divided by exp(−barrier/kT), so it includes the zero-point energy, which the barrier leaves out. Every method's rate has r²SCAN's prefactor, in which any other mode within 15 cm⁻¹ of zero counts as 15. The modes are the whole cell's, at the lower cutoff. Structures and charges are r²SCAN's. A metal counts as bonded to O and to H within 2.65 and 2.45 Å for In and 2.55 and 2.25 Å for W. A bond to O is broken or made if it passes that by 0.15 Å on both sides. Coordinates are in Å from the O, the vacant site, the H or the middle of two H.", "film's_making": "The film is modelled by 6 cubic and periodic cells of 156 atoms, with no surface and no hydrogen of their own. They're fully oxidised (In at +3, W at +6), so no cation dopes them, and they have no carriers. A learned potential cooled each from a melt, at 30 K/ps from 1,900 to 700 K, at no pressure. Its cations began mixed at random, and cells so small can't show whether they would separate. 1 more of this film's cells was dropped for beginning to crystallise. r²SCAN relaxed the cells to zero pressure, though a cube keeps a shear stress, mostly of 1 to 2 GPa, and aged them: it put a vacancy (neutral, and +2) or a proton at each O, or a hydride beside each metal atom, relaxed, undid that and relaxed again, and kept forms that were over 0.04 eV lower with no O–O or metal–metal bond. A wider search can still find lower ones. A sputtered or ALD film isn't made so, and its structure may differ.", "known_errors": "A random sample of defects was repeated, across some tens of amorphous oxides of In or Sn with various other cations. At the same structures, 55 r²SCAN barriers differed in VASP by 0.04 eV (root mean square; 5% of their mean). Against the RPA at the same structures, 227 barriers differed by 14% of their mean in r²SCAN, 8% in HSE06, 7% in DD-PBE0 and 18% in HISS (root mean squares). On average r²SCAN's were 7% lower, and HISS's 7% higher. The following tests are of the same methods in amorphous In–Ga–Zn oxides, and not in this film. At 34 sites r²SCAN's search was repeated with twice the effort and another seed. Of their 50 lowest barriers, 37 stayed within 0.05 eV. The rest moved by a median of 24%, and three several-fold, mostly as the defect began in another form. At the full cutoff and with opposite finite differences, 12 hops' r²SCAN prefactors moved by 0.08 of a decade (root mean square; 20%), but the harmonic approximation itself wasn't tested. Converged again in cells eight times as large, in r²SCAN at the lower cutoff, 61 barriers moved by 0.10 eV (root mean square; 12% of their mean), and most where the defect rearranges the film widely. Nine more had saddles whose filled level lay over r²SCAN's conduction edge or within 0.3 eV of it, and at least four of those ionised. Even with their electrons kept at the defect, the nine fell by 25% on average (17% in HSE06 at those structures), and two by over 75%. ", "lab_check": "Nothing that this method gives for defects in this film has been checked against measurements. Against six measured amorphous oxides with Sn or Mg, HSE06's gaps were on average 31% too narrow, and HISS's and DD-PBE0's 12 and 15% off (root mean squares). What follows is of the same method in oxides of In, Ga and Zn alone. We found no measurement of single hops in a film, or of H⁻'s, so only H⁺'s long-range diffusion was tested. For H⁺ in crystalline In₂O₃, HSE06's diffusivity at 450 °C was 6 times the measured one, within our bar of 30 times, but its activation energy was 44% (0.21 eV) too high, which misses our bar of 25%. In amorphous InGaZnO₄, HSE06's diffusivity (a geometric mean of eight cells) was off from four measured ones by a factor of 12 (from the logarithms' root mean square), within the bar of 30, being about 12 times too low at 100 °C and 19 times too high at 400. Its activation energy was 54% (0.44 eV) over the slope through those four, which misses the bar of 25%, and the other methods' were 46 to 68% over. The search was widened after the first comparison, in which HSE06 had a factor of 14 and 61%. The four are from one study, by way of a later paper's figure, of films rich in H whose ratio we took to be 1:1:1, and don't lie on one line: deuterium's slope up to 200 °C is 0.89 eV, and H's from 300 °C is 1.29. In crystalline ZnO, where we set no bar as measured slopes disagree, HSE06's diffusivity at 300 °C was about 85 times two measured ones, which traps may lower. Models of films' anneals and transistors' drift that were built on like calculations have missed their tests against measurements.", "cell": {"atoms": "In56 W4 O96", "side_Å": 12.61, "film's_density_g/cm³": 7.04}, "site": "cell 5, site 85, an O that was chosen at random, apart from its cell's others", "charges": [{"charge": "+1", "start": {"hydrogen_is": "a hydroxyl", "hydrogen": [{"nearest_O_Å": 0.999, "next_O_Å": 1.65, "between_those_O_Å": 2.62, "nearest_O's_metals": "In at 2.09 Å (6 O), In at 2.28 Å (6 O), In at 2.30 Å (6 O)", "Bader_charge_e": 0.62}]}, "search": "34 relaxations at neighbouring places, 42 NEBs and 47 saddles", "hops": [{"hop": "the proton moves to another O", "saddles_on_the_way": 2, "H_moves_Å": [2.15], "film's_change": {"furthest_move": "In by 1.08 Å", "move_over_0.5_Å": "1 In and 3 O", "bonds_broken": "4 In–O", "bonds_made": "2 In–O"}, "saddle": {"its_unstable_mode_moves_most": "H", "hydrogen": [{"nearest_O_Å": 1.185, "next_O_Å": 1.24, "between_those_O_Å": 2.36, "nearest_O's_metals": "In at 2.11 Å (6 O), In at 2.12 Å (6 O), In at 2.36 Å (7 O)", "Bader_charge_e": 0.61}], "atoms_within_3.5_Å_of_the_moving_H_xyz": "H 0.00 0.00 0.00; O 1.04 -0.52 -0.24; O -1.24 0.02 0.04; In -0.67 -1.42 -1.59; In -1.26 -0.26 2.29; O -0.19 2.67 -0.92; In -1.93 1.59 -1.37; In 1.50 -2.34 0.74; O -0.62 0.66 -2.87; O -0.68 -2.21 1.95; In 2.57 -0.44 -1.69; O 2.30 1.74 1.18; O -1.29 1.89 2.27; O 0.79 0.26 3.16; O 0.46 -3.20 -0.90", "imaginary_wavenumber_cm⁻¹": 866}, "end": {"hydrogen_is": "a hydroxyl", "hydrogen": [{"nearest_O_Å": 0.999, "next_O_Å": 1.64, "between_those_O_Å": 2.48, "nearest_O's_metals": "In at 2.27 Å (6 O), In at 2.34 Å (6 O), In at 2.36 Å (7 O)", "Bader_charge_e": 0.61}]}, "end_over_the_start_eV": {"r²SCAN": 0.54, "HSE06": 0.45, "DD-PBE0": 0.46, "HISS": 0.4}, "barrier_eV": {"r²SCAN": 0.7, "HSE06": 0.62, "DD-PBE0": 0.63, "HISS": 0.6}, "barrier's_range_across_methods": {"eV": 0.1, "percent_of_their_mean": 16}, "zero-point_change_eV": -0.1, "rates": {"100 °C": {"prefactor_THz": 190.0, "log10_of_the_rate_per_second": {"r²SCAN": 4.9, "HSE06": 5.9, "DD-PBE0": 5.7, "HISS": 6.2}, "range_in_decades": 1.3, "H's_rate_over_D's": 3.5}, "250 °C": {"prefactor_THz": 75.0, "log10_of_the_rate_per_second": {"r²SCAN": 7.2, "HSE06": 7.9, "DD-PBE0": 7.8, "HISS": 8.1}, "range_in_decades": 1.0, "H's_rate_over_D's": 2.5}, "400 °C": {"prefactor_THz": 47.0, "log10_of_the_rate_per_second": {"r²SCAN": 8.4, "HSE06": 9.0, "DD-PBE0": 8.9, "HISS": 9.2}, "range_in_decades": 0.7, "H's_rate_over_D's": 2.1}}}, {"hop": "the proton moves to another O", "saddles_on_the_way": 4, "at_the_highest": "H turns on its O", "H_moves_Å": [3.82], "film's_change": {"furthest_move": "In by 0.81 Å", "move_over_0.5_Å": "1 In", "bonds_broken": "2 In–O", "bonds_made": "1 In–O"}, "saddle": {"its_unstable_mode_moves_most": "H", "hydrogen": [{"nearest_O_Å": 0.97, "next_O_Å": 2.06, "between_those_O_Å": 2.92, "nearest_O's_metals": "In at 2.05 Å (5 O), In at 2.22 Å (6 O), In at 2.59 Å (6 O)", "Bader_charge_e": 0.56}], "atoms_within_3.5_Å_of_the_moving_H_xyz": "H 0.00 0.00 0.00; O -0.96 0.08 -0.13; O 1.58 -1.26 0.42; In -0.03 -1.53 1.68; O 0.32 -0.11 -2.32; In -0.72 1.64 -1.68; In 2.15 -0.09 -1.23; O -0.02 0.50 2.48; O 1.91 1.69 0.05; In -1.84 1.20 1.34; O -2.15 -1.39 2.00; In 1.65 1.76 2.20; O -1.79 2.76 -0.18; O -2.25 -2.18 -1.26; In -0.65 -2.00 -2.79", "imaginary_wavenumber_cm⁻¹": 171}, "end": {"hydrogen_is": "a hydroxyl", "hydrogen": [{"nearest_O_Å": 0.984, "next_O_Å": 1.79, "between_those_O_Å": 2.77, "nearest_O's_metals": "In at 2.12 Å (5 O), In at 2.17 Å (7 O), In at 2.27 Å (6 O)", "Bader_charge_e": 0.61}]}, "end_over_the_start_eV": {"r²SCAN": 0.55, "HSE06": 0.46, "DD-PBE0": 0.47, "HISS": 0.4}, "barrier_eV": {"r²SCAN": 0.96, "HSE06": 0.88, "DD-PBE0": 0.89, "HISS": 0.78}, "barrier's_range_across_methods": {"eV": 0.18, "percent_of_their_mean": 20}, "zero-point_change_eV": 0.02, "other_saddles_that_slow_it": [{"over_r²SCAN's_highest_eV": {"r²SCAN": -0.06, "HSE06": -0.11, "DD-PBE0": -0.11, "HISS": -0.13}, "imaginary_wavenumber_cm⁻¹": 59, "zero-point_change_eV": 0.04, "prefactor_THz": {"100 °C": 0.95, "250 °C": 1.3, "400 °C": 1.5}}], "rates": {"100 °C": {"prefactor_THz": 5.5, "log10_of_the_rate_per_second": {"r²SCAN": -0.5, "HSE06": 0.8, "DD-PBE0": 0.7, "HISS": 2.1}, "range_in_decades": 2.6, "H's_rate_over_D's": 0.9}, "250 °C": {"prefactor_THz": 6.8, "log10_of_the_rate_per_second": {"r²SCAN": 3.2, "HSE06": 4.2, "DD-PBE0": 4.1, "HISS": 5.2}, "range_in_decades": 2.0, "H's_rate_over_D's": 0.9}, "400 °C": {"prefactor_THz": 7.7, "log10_of_the_rate_per_second": {"r²SCAN": 5.2, "HSE06": 6.1, "DD-PBE0": 6.0, "HISS": 6.8}, "range_in_decades": 1.6, "H's_rate_over_D's": 0.9}}, "notes": ["Its rates, and H's over D's (in r²SCAN), count the other saddle given too, while the barrier and the prefactor beside them are those of r²SCAN's highest alone. A height over it is from single points at both saddles, as the search left them, with spin tested only at a narrow gap."]}, {"hop": "the proton moves to another O", "saddles_on_the_way": 3, "H_moves_Å": [4.12], "film's_change": {"furthest_move": "In by 1.15 Å", "move_over_0.5_Å": "3 In and 1 O", "bonds_broken": "7 In–O", "bonds_made": "4 In–O"}, "saddle": {"its_unstable_mode_moves_most": "H", "hydrogen": [{"nearest_O_Å": 1.185, "next_O_Å": 1.26, "between_those_O_Å": 2.44, "nearest_O's_metals": "In at 2.24 Å (6 O), In at 2.25 Å (5 O), In at 2.32 Å (6 O)", "Bader_charge_e": 0.6}], "atoms_within_3.5_Å_of_the_moving_H_xyz": "H 0.00 0.00 0.00; O 1.08 0.48 -0.01; O -1.06 -0.67 -0.13; In 1.35 -1.32 -1.46; In -1.50 0.47 -1.88; In 0.93 0.81 2.21; O -0.68 -0.51 2.42; O 1.22 -2.44 0.30; In -0.59 -2.40 1.29; In -2.56 0.01 1.12; O -0.45 2.27 1.71; O -0.04 2.04 -2.05; O -0.45 -1.29 -2.57; O -2.57 1.66 -0.37; In 0.26 3.13 -0.13; In 3.06 1.32 -0.64", "imaginary_wavenumber_cm⁻¹": 833}, "end": {"hydrogen_is": "a hydroxyl", "hydrogen": [{"nearest_O_Å": 0.969, "next_O_Å": 2.27, "between_those_O_Å": 2.82, "nearest_O's_metals": "In at 2.18 Å (5 O), In at 2.22 Å (6 O)", "Bader_charge_e": 0.57}]}, "end_over_the_start_eV": {"r²SCAN": 0.34, "HSE06": 0.13, "DD-PBE0": 0.16, "HISS": -0.02}, "barrier_eV": {"r²SCAN": 0.98, "HSE06": 0.96, "DD-PBE0": 0.98, "HISS": 0.97}, "barrier's_range_across_methods": {"eV": 0.02, "percent_of_their_mean": 2}, "zero-point_change_eV": -0.11, "other_saddles_that_slow_it": [{"over_r²SCAN's_highest_eV": {"r²SCAN": -0.02, "HSE06": -0.09, "DD-PBE0": -0.09, "HISS": -0.18}, "imaginary_wavenumber_cm⁻¹": 171, "zero-point_change_eV": 0.02, "prefactor_THz": {"100 °C": 5.5, "250 °C": 6.8, "400 °C": 7.7}}], "rates": {"100 °C": {"prefactor_THz": 92.0, "log10_of_the_rate_per_second": {"r²SCAN": -0.3, "HSE06": 0.6, "DD-PBE0": 0.5, "HISS": 0.9}, "range_in_decades": 1.2, "H's_rate_over_D's": 1.2}, "250 °C": {"prefactor_THz": 38.0, "log10_of_the_rate_per_second": {"r²SCAN": 3.5, "HSE06": 4.0, "DD-PBE0": 3.9, "HISS": 4.2}, "range_in_decades": 0.8, "H's_rate_over_D's": 1.3}, "400 °C": {"prefactor_THz": 24.0, "log10_of_the_rate_per_second": {"r²SCAN": 5.5, "HSE06": 5.9, "DD-PBE0": 5.8, "HISS": 6.1}, "range_in_decades": 0.6, "H's_rate_over_D's": 1.3}}, "notes": ["Its rates, and H's over D's (in r²SCAN), count the other saddle given too, while the barrier and the prefactor beside them are those of r²SCAN's highest alone. A height over it is from single points at both saddles, as the search left them, with spin tested only at a narrow gap."]}], "notes": ["It also shifts to and from a neighbouring place, over less than 0.2 eV and with too low a barrier back to count as a hop.", "At the start, relaxing in HSE06 led to another structure, with a move of 0.5 Å, so that has no value."]}, {"charge": "−1", "start": {"hydrogen_is": "H on metal", "hydrogen": [{"nearest_O_Å": 2.277, "its_metals": "In at 1.78 Å (4 O), In at 1.97 Å (5 O)", "Bader_charge_e": -0.38}]}, "search": "22 relaxations at neighbouring places, 13 NEBs and 18 saddles", "ionising": "It can give electrons to the conduction band, as it becomes a hydroxyl. In r²SCAN the lowest such way found has its top 0.60 eV over the start. That is only an upper bound, and has no rate, since the band lies well over its true edge at this k-point. That way is lower than any hop that was found at this charge, so in r²SCAN it would probably ionise first.", "hops": [{"hop": "H moves among the metals", "saddles_on_the_way": 1, "H_moves_Å": [2.33], "film's_change": {"furthest_move": "O by 0.87 Å", "move_over_0.5_Å": "4 O and 2 In", "bonds_broken": "2 In–O", "bonds_made": "2 In–O"}, "saddle": {"its_unstable_mode_moves_most": "H", "hydrogen": [{"nearest_O_Å": 2.196, "its_metals": "In at 1.84 Å (5 O)", "Bader_charge_e": -0.39}], "atoms_within_3.5_Å_of_the_moving_H_xyz": "H 0.00 0.00 0.00; In 1.46 1.12 -0.12; O -1.77 0.87 -0.97; O 1.75 0.11 1.80; In -0.14 0.59 2.47; O -0.29 -2.61 0.12; O 0.03 2.36 1.16; O 2.39 -0.70 -0.88; In -0.59 0.46 -2.58; O 0.86 1.96 -2.21; In 1.31 -2.46 -1.43; In -1.85 2.59 0.02; In -1.66 -2.13 1.75; O -2.27 -0.09 2.29; O 0.86 -0.95 -3.13; O -1.82 -1.38 -2.61", "imaginary_wavenumber_cm⁻¹": 261}, "end": {"hydrogen_is": "H on metal", "hydrogen": [{"nearest_O_Å": 2.294, "its_metals": "In at 1.91 Å (5 O), In at 1.95 Å (5 O), In at 2.38 Å (6 O)", "Bader_charge_e": -0.44}]}, "end_over_the_start_eV": {"r²SCAN": 0.58, "HSE06": 0.7, "DD-PBE0": 0.7, "HISS": 0.84, "HSE06, relaxed": 0.72}, "barrier_eV": {"r²SCAN": 0.84, "HSE06": 0.87, "DD-PBE0": 0.87, "HISS": 0.93, "HSE06, relaxed": 0.87}, "barrier's_range_across_methods": {"eV": 0.09, "percent_of_their_mean": 10}, "zero-point_change_eV": -0.05, "rates": {"100 °C": {"prefactor_THz": 4.5, "log10_of_the_rate_per_second": {"r²SCAN": 1.3, "HSE06": 0.9, "DD-PBE0": 0.9, "HISS": 0.1, "HSE06, relaxed": 0.9}, "range_in_decades": 1.2, "H's_rate_over_D's": 1.7}, "250 °C": {"prefactor_THz": 3.1, "log10_of_the_rate_per_second": {"r²SCAN": 4.4, "HSE06": 4.1, "DD-PBE0": 4.1, "HISS": 3.5, "HSE06, relaxed": 4.1}, "range_in_decades": 0.9, "H's_rate_over_D's": 1.5}, "400 °C": {"prefactor_THz": 2.6, "log10_of_the_rate_per_second": {"r²SCAN": 6.1, "HSE06": 5.9, "DD-PBE0": 5.9, "HISS": 5.5, "HSE06, relaxed": 5.9}, "range_in_decades": 0.7, "H's_rate_over_D's": 1.4}}}, {"hop": "H moves among the metals", "saddles_on_the_way": 1, "H_moves_Å": [3.38], "film's_change": {"furthest_move": "O by 1.01 Å", "move_over_0.5_Å": "5 O and 2 In", "bonds_broken": "3 In–O", "bonds_made": "3 In–O"}, "saddle": {"its_unstable_mode_moves_most": "H", "hydrogen": [{"nearest_O_Å": 1.622, "its_metals": "In at 1.64 Å (4 O)", "Bader_charge_e": -0.16}], "atoms_within_3.5_Å_of_the_moving_H_xyz": "H 0.00 0.00 0.00; O -0.03 1.37 0.87; In 0.81 -1.37 -0.39; W -1.61 2.00 0.33; O -0.62 -1.34 -2.14; In 2.15 1.44 0.68; O -1.41 1.72 -1.49; O 2.23 -0.79 1.39; O -2.82 0.63 0.60; O 0.99 1.53 -2.72; In -0.78 0.49 -3.27; O 0.55 -3.36 0.02; O 2.16 -1.83 -1.97; O -1.68 -1.56 2.59"}, "end": {"hydrogen_is": "H on metal", "hydrogen": [{"nearest_O_Å": 2.11, "its_metals": "In at 1.73 Å (5 O)", "Bader_charge_e": -0.31}]}, "end_over_the_start_eV": {"r²SCAN": 0.34, "HSE06": 0.55, "DD-PBE0": 0.54, "HISS": 0.78, "HSE06, relaxed": 0.52}, "barrier_eV": {"r²SCAN": 1.45, "HSE06": 1.47, "DD-PBE0": 1.48, "HISS": 1.63, "HSE06, relaxed": 1.43}, "barrier's_range_across_methods": {"eV": 0.19, "percent_of_their_mean": 13}, "notes": ["At the saddle, in r²SCAN, the highest filled level lies over the conduction edge or within 0.3 eV of it, so in a larger cell the band may take its electrons.", "It has no rates, as the start or the saddle has another imaginary mode, or the saddle none."]}]}], "note_on_the_runs": "A run of rough relaxations has up to four, with the time of all and the steps of the longest.", "run_times": ["rough r²SCAN relaxations of a search, in our DFT code, 15 runs (157 atoms): 175 to 1,838 s each on 4 vCPUs (AMD EPYC, Intel Xeon).", "rough r²SCAN bands, with their saddles and descents, in our DFT code, 55 runs (157 atoms): 295 to 6,543 s each on 4 vCPUs (AMD EPYC, Intel Xeon).", "r²SCAN saddle search and single point, in our DFT code, 6 runs (157 atoms): 297 to 818 s each on 8 vCPUs (AMD EPYC, Intel Xeon).", "single points in HSE06, DD-PBE0, HISS, with the search for lower states, in our DFT code, 10 runs (157 atoms): 43 to 125 s each on one H100.", "HSE06 saddle search and single point, in our DFT code, 5 runs (157 atoms): 31 to 38 s each on one H100.", "r²SCAN relaxation and single point, in our DFT code, 5 runs (157 atoms): 252 to 671 s each on 8 vCPUs (AMD EPYC, Intel Xeon).", "HSE06 relaxation and single point, in our DFT code, 5 runs (157 atoms): 24 to 39 s each on one H100.", "the whole cell's rough r²SCAN force constants, by finite differences, in our DFT code, 9 runs (157 atoms): 162 to 212 s each on one H100.", "single points in r²SCAN, HSE06, DD-PBE0, HISS, with the search for lower states, in our DFT code, 4 runs (157 atoms): 49 to 63 s each on one H100."]}